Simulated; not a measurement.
{"formula": "Cs2ThPu3O12", "space_group": "R-3", "property": "orbital make-up of the electronic states", "method": {"name": "r²SCAN+U (U = 1 eV on Pu), with Löwdin's projections of the states", "program": "dft", "known_error": "We haven't tested it with a U on an f shell, and without a U another choice of orbitals often changes a share by 10 to 60% of itself, and typically moves a centre by 0.1 eV, or by 0.3 for an early metal's d and 0.7 for a metal's p."}, "notes": ["The DFT code projects the states on free atoms' orbitals, made orthogonal by Löwdin's method, and our own script averages over energy, so counts and shares are approximate.", "A shell's centre is the mean energy of the middle 80% of its filled states, over all its element's atoms, and its marks are the means around their 10% and 90% points. Its count includes its share of the bonds, so a formally empty shell has one too.", "What a shell has below the lowest energy that is counted, as in the 2s bands of N, O and F, is left out, so its count can be short.", "Energies are from the valence-band top, and states are counted down to −12 eV, or −17 for Cs 5p. A shell may have gaps between its marks, so its centre is a mean and needn't be a level. Weight in a distant band can pull a mark far out, and the centre too.", "The U lowers the filled states of the shell that it acts on and raises the empty ones, so these figures depend on its size.", "In reality the 5f states of Pu are much changed by spin–orbit coupling and by correlation, which are left out, so their figures are only a rough guide.", "The shares of the highest filled and the lowest empty state are means over any states that are degenerate with them. Those within 0.3 eV can differ, since a flatter band nearby can outweigh that state.", "In reality the 5f states of Th and Pu are much changed by spin–orbit coupling and by correlation, which are left out, so their figures are only a rough guide.", "The rest of the states lies in shells that aren't named, such as most elements' outer s, or in no orbital, as between the atoms. Most metals' empty p shells aren't projected on, so their neighbours' counts and shares take in part of that weight.", "The empty d shell of Cs isn't projected on, so the other atoms' shares take in part of that weight.", "The d shells of Th and Pu are wide enough to take in part of the neighbours' states, so their weight in the filled states can be too high.", "The f shell of Th is empty in the free atom, so its count is mixed in from other states, and its weight in the filled states depends much on the projection.", "These states are calculated without spin–orbit coupling, which would split Cs 5p, Th 5f and Th 6d.", "The remaining notes are on the crystal's structure and ground state.", "r²SCAN+U can choose the wrong magnetic order, or give one to a crystal that really has none."], "caution": "The crystal's structure or ground state is in some doubt; see the notes after the results.", "values": {"filled_shells": {"Cs 5p": {"electrons_per_atom": 5.9, "centre_eV": -7.39, "lower_mark_eV": -7.5, "upper_mark_eV": -7.3}, "Th 6d": {"electrons_per_atom": 1.3, "centre_eV": -3.09, "lower_mark_eV": -4.3, "upper_mark_eV": -1.3}, "Th 5f": {"electrons_per_atom": 0.7, "centre_eV": -2.0, "lower_mark_eV": -3.3, "upper_mark_eV": -0.8}, "Pu 6d": {"electrons_per_atom": 1.6, "centre_eV": -3.62, "lower_mark_eV": -4.5, "upper_mark_eV": -2.3}, "Pu 5f": {"electrons_per_atom": 4.7, "centre_eV": -2.01, "lower_mark_eV": -3.4, "upper_mark_eV": -0.5}, "O 2p": {"electrons_per_atom": 4.5, "centre_eV": -2.58, "lower_mark_eV": -4.1, "upper_mark_eV": -1.0}}, "shares_within_0.3_eV_of_the_valence_band_top_percent": {"Pu 5f": 48, "O 2p": 45, "Th 6d": 1, "Th 5f": 1, "the rest": 3}, "shares_within_0.3_eV_of_the_conduction_band_bottom_percent": {"Pu 5f": 83, "O 2p": 12, "Th 5f": 1, "the rest": 3}, "shares_of_the_highest_filled_state_percent": {"Pu 5f": 49, "O 2p": 45, "Th 5f": 1, "Th 6d": 1, "the rest": 3}, "shares_of_the_lowest_empty_state_percent": {"Pu 5f": 87, "O 2p": 10, "Th 5f": 1, "the rest": 2}, "other_spins_edge_below_the_valence_band_top_eV": 0.71, "other_spins_edge_above_the_conduction_band_bottom_eV": 0.56, "top_and_bottom_have_opposite_spins": false}, "structure": {"cell": {"a": 7.981, "c": 19.467}, "sites": [["Cs", "6c", 0, 0, 0.3688], ["Th", "3a", 0, 0, 0], ["Pu", "9d", 0.5, 0, 0.5], ["O", "18f", 0.0577, 0.5234, 0.6009], ["O", "18f", 0.0812, 0.5667, 0.8518]], "relaxed_in": "r²SCAN+U (U = 1 eV on Pu)", "starting_structure": "a calculated one from the Alexandria database"}, "ground_state": {"method": "r²SCAN+U", "program": "dft", "energy_above_hull_meV_per_atom": 107, "magnetic_order": "ferromagnetic", "kind_of_order_is_decided_in_this_method": false}, "notes_on_the_results": {"notes": ["The highest energy at which Cs 5p holds most of the states is −7.26 eV, and the next band begins 2.30 eV above that.", "The remaining notes are on the crystal's structure and ground state.", "The crystal's relaxation began in space group R-3m with 18 atoms in the primitive cell, and didn't keep that symmetry.", "The ground state's moments on plutonium are the spins alone, without the orbital moments that spin–orbit coupling brings. The real moments on plutonium, and their order, may be quite different, or they may vanish.", "The magnetic order is undecided, since the lowest states are too close to rank with confidence.", "The electrons with a U may settle in several states, and this is the lowest that a search found in this cell. An order of f orbitals can distort a crystal far more here than it really does."]}, "run_times": {"this_property": ["r²SCAN+U single point with density of states (18 atoms, 4×4×4 k-mesh, 9×9×9 k-mesh for the density of states, spin-polarised): 1.8 min on 16 vCPUs (Intel Xeon)."]}}